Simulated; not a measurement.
{"formula": "TmCoSi2", "space_group": "Cmcm", "property": "electric field gradients and quadrupole couplings", "method": {"name": "r²SCAN", "program": "our DFT code", "known_error": "In our tests on 74 crystals, 83 quadrupole couplings of various elements lay typically 10% from the measured ones, and within 25% four times in five, though small ones can be far off."}, "notes": ["The gradients are for atoms at rest. Vzz is the tensor's principal value of largest size. A coupling is the size of eQVzz/h, for the isotope's tabulated quadrupole moment Q (Stone, IAEA, INDC(NDS)-0833, 2021). A site's number counts its element's sites in the structure's order.", "In our tests on five metals of lanthanides with 4f in the core, each relaxed in both codes, our DFT code's and VASP's gradients at atoms other than the lanthanide and Pt differed by up to a quarter, and small ones and their asymmetries by more.", "Any hyperfine field from the 4f moments of Tm is left out.", "The remaining notes are on the crystal's structure and ground state.", "Tm is calculated as trivalent, with its 4f electrons held in the core, so their moment and levels are left out. Its PAW file is pslibrary's, regenerated with an added f projector that was set by agreement with VASP.", "r²SCAN puts the magnetic metals Cr, Fe and Co too low in energy beside many of their compounds, so one that has been made can seem unstable, most of all where that element is among its competing phases."], "caution": "Some of these results are doubtful; see the notes after them.", "structure": {"cell": {"a": 3.947, "b": 16.168, "c": 3.913}, "sites": [["Tm", "4c", 0, 0.109, 0.25], ["Co", "4c", 0, 0.3222, 0.25], ["Si", "4c", 0, 0.4575, 0.25], ["Si", "4c", 0, 0.7499, 0.25]], "relaxed_in": "r²SCAN", "starting_structure": "a calculated one from the Materials Project"}, "values": {"sites": {"Tm": {"Vzz_1e21_V_per_m2": null}, "Co": {"Vzz_1e21_V_per_m2": -0.67, "asymmetry": 0.75, "Vzz_axis": "along c", "isotope": "59Co", "quadrupole_coupling_size_MHz": 6.78, "highest_NQR_line_MHz": 1.36}, "Si1": {"Vzz_1e21_V_per_m2": -2.52, "asymmetry": 0.86}, "Si2": {"Vzz_1e21_V_per_m2": -2.16, "asymmetry": 0.27}}}, "ground_state": {"method": "r²SCAN", "program": "our DFT code", "energy_above_hull_meV_per_atom": 6, "magnetic_order_without_4f_moments": "none"}, "notes_on_the_results": {"notes": ["In 10²¹ V/m², Vzz comes out as +9.82 (asymmetry 0.09) at Tm. That isn't given as a value, since the 4f electrons are frozen as a round shell, which leaves out their own gradient.", "By Löwdin's projections, Co's d orbitals hold 8.09 electrons, and dxy + dx²−y² − (dxz + dyz)/2 − dz² is −0.02, with z along the axis of Vzz. These counts move charge from anions to cations, so they compare only between sites with like neighbours, and to about 0.03 electron. A positive imbalance makes Vzz more positive, but uneven p orbitals, which aren't counted, often outweigh it.", "At Si1 and Si2, a coarser mesh of k-points may change the gradient by up to a quarter, or by 0.04 × 10²¹ V/m² where it is small.", "Where the asymmetry is near 1, Vzz's sign and axis say little."]}, "run_times": {"this_property": ["Our DFT code, r²SCAN single point with electric field gradients, 2 runs (8 atoms): 14 s (1,408 k-points) and 16 s (3,264 k-points) on 16 vCPUs (AMD EPYC).", "Our DFT code, r²SCAN single point (8 atoms, 720 k-points): 34 s on 4 vCPUs (AMD EPYC).", "Together these used 10 vCPU-minutes."]}}